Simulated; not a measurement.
{"formula": "AuO", "space_group": "P2_1/c", "property": "refractive index and optical absorption", "method": {"name": "r²SCAN+rVV10 by independent particles, moved to HSE06's gap, without excitons, local fields, phonons or spin–orbit coupling", "program": "dft", "known_error": "In our tests on 54 crystals with direct gaps over 1.2 eV, it missed the refractive index measured below the gap by 3% on average, while Abbe numbers were about a quarter too high, and absorption near the edge was often only half the measured."}, "notes": ["Local fields would lower the index and the absorption most for light polarised perpendicular to its layers. In our tests on four layered semiconductors, that index less the one within the layers was 0.2 to 0.6 too high, so a large birefringence may be half the real one, and a small one many times too small or of the wrong sign. If p, d or f levels of Au form a band edge, spin–orbit coupling mixes them, which can brighten a weak or forbidden transition, though not one that parity forbids, and can shrink the spread between polarisations.", "Coordinates of k are in the reciprocal axes of the conventional cell."], "caution": "The crystal's structure or ground state is in some doubt; see the notes after the results.", "structure": {"cell": {"a": 3.267, "b": 6.794, "c": 5.356, "beta": 102.6}, "sites": [["Au", "4e", 0.0267, 0.0708, 0.2834], ["O", "4e", 0.18, 0.1671, 0.933]], "relaxed_in": "r²SCAN+rVV10", "starting_structure": "a calculated one from the Open Quantum Materials Database"}, "values": {"refractive_index_at_long_wavelengths": 3.43, "electronic_permittivity": 12.3, "refractive_index_at_589_nm": 4.3, "refractive_index_at_589_nm_by_polarisation": {"perpendicular to the bc plane": 2.56, "along b": 4.82, "along c": 5.51}, "birefringence_at_long_wavelengths": 1.853, "birefringence_at_589_nm": 2.947, "abbe_number": null, "onset_of_direct_absorption_at_1_per_μm_eV": 1.24, "onset_above_band_gap_eV": 0.07, "onset_of_direct_absorption_at_10_per_μm_eV": 1.81, "direct_absorption_at_589_nm_per_μm": 24, "efficiency_of_an_ideal_solar_cell_0.5_μm_thick_by_direct_absorption_percent": 30.4}, "ground_state": {"method": "r²SCAN+rVV10", "program": "dft", "energy_above_hull_meV_per_atom": 74, "magnetic_order": "none"}, "notes_on_the_results": {"notes": ["Every transition is moved up by 0.54 eV, which makes the least direct gap 1.17 eV, as in HSE06. That is also its band gap.", "The transition across r²SCAN+rVV10's least direct gap, at the zone-boundary point k = (0.5, 0, 0), is weak: its Kane energy 2|p|²/m is 0.19 eV, as a mean over polarisations. The first transition at that point whose mean Kane energy is 1 eV or more lies 1.32 eV higher.", "Some polarisation reaches 1 per μm at 1.18 eV, and at 1.74 eV all of them do, a spread of 0.56 eV. The first polarisation lies along b and the last nearly perpendicular to the bc plane, 90° apart.", "Up to 8 eV, the mean ε₂, smoothed by 0.1 eV, has peaks of 21 at 2.7 eV and 7.3 at 5.5 eV.", "Light of 589 nm lies above the direct gap, so the index there is the real part of a complex one, which we haven't tested and which can change fast with the wavelength. The mean index doesn't rise from 656 nm to 486, where it is 4.59 and 4.22, so it has no Abbe number.", "The mean indices, the absorption, its onsets and the efficiency are from n and k averaged over the three principal polarisations, whose permittivities are the eigenvalues of the complex tensor. The electronic permittivity is the mean of those eigenvalues in the static limit, and so needn't be the mean index squared. At 589 nm the three polarisations have indices of 2.57, 4.82 and 5.51, and coefficients 4πk/λ of 3.0, 15 and 55 per μm. The onsets that are given for single polarisations are for linear ones, which needn't be these. Where the polarisations differ much, a real film or powder can be far from their mean, depending on its grains' size and orientation.", "Sunlight (AM1.5G) offers 41.6 mA/cm² above the band gap of 1.17 eV, of which a film 500 nm thick on a mirror, with no reflection at its front, absorbs 37.9. With only the radiative loss of a perfect absorber with that gap, a film's efficiency would be 30.4%.", "The onsets share the error of HSE06's gap. In our one test on a compound with trivalent Cu, Ag or Au, the mixed-valent AgO, HSE06's gap was a few tenths of an eV narrower than the measured one. But that measurement is probably of its wider, direct gap, so the test may show no error. HSE06 often overstates other metals' gaps between d levels.", "The remaining notes are on the crystal's structure and ground state.", "Another structure of this formula, one built by analogy with a form of AgO, in space group P2_1/c too but with its atoms arranged differently, lies 51 meV per atom below the crystal.", "In our tests on compounds of Rh, Ir, Pd, Pt or Au with oxygen or a halogen, so narrow a gap in r²SCAN+rVV10 was typically 45 to 65% narrower than HSE06's, which may itself be too wide."]}, "run_times": {"this_property": ["HSE06 single point with band energies (8 atoms, 144 k-points, bands at 6 k-points): 20 s on 16 vCPUs (Intel Xeon).", "r²SCAN+rVV10 single point with independent-particle optics (8 atoms, 264 k-points, 132-point k-mesh for the optics, 76 bands, k·p interpolation between the k-points): 50 s on 4 vCPUs (Intel Xeon).", "r²SCAN+rVV10 single point with independent-particle optics (8 atoms, 264 k-points, 1 k-point for the optics, 12 empty bands): 32 s on 4 vCPUs (Intel Xeon).", "Together these used 11 vCPU-minutes."]}}